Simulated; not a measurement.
{"formula": "Pd2AgAu3", "space_group": "P4/mmm", "property": "Bader charges", "method": {"name": "r²SCAN, with Bader's analysis of the density", "program": "our DFT code", "known_error": "In our tests on over 100 crystals, our DFT code's and VASP's mean charges of an element differed by 0.01 e in the median, and by about 0.3 e at most, in perchlorates, where our DFT code's match a calculation with all the electrons."}, "notes": ["Sites are numbered by element in the order of the structure's list, and are given only where an element's atoms differ by 0.05 e or more.", "A Bader charge is not an oxidation state: in a salt it's usually smaller, and in an alloy it also counts how the atoms share the space.", "Our own script averages the atoms' charges, and gives any maximum of the density on a bond between two like atoms of a non-metal or metalloid to those atoms.", "Electrons between the atoms, as in an electride, count as an atom's unless the density has a maximum there.", "The values leave out spin–orbit coupling."], "structure": {"cell": {"a": 2.881, "c": 11.958}, "sites": [["Pd", "2g", 0, 0, 0.3363], ["Ag", "1a", 0, 0, 0], ["Au", "1d", 0.5, 0.5, 0.5], ["Au", "2h", 0.5, 0.5, 0.1731]], "relaxed_in": "r²SCAN", "starting_structure": "a calculated one from the Alexandria database"}, "values": {"mean_charges_e": {"Pd": 0.07, "Ag": 0.23, "Au": -0.12}, "charges_of_unlike_sites_e": {"Au1": -0.08, "Au2": -0.14}, "mean_basin_volumes_Å3": {"Pd": 15.2, "Ag": 15.6, "Au": 17.8}}, "ground_state": {"method": "r²SCAN", "program": "our DFT code", "energy_above_hull_meV_per_atom": 22, "magnetic_order": "none"}, "notes_on_the_results": {"notes": ["The remaining notes are on the crystal's structure and ground state.", "The crystal lies 22 meV per atom above another structure of this formula, one from Alexandria in space group Fddd."]}, "run_times": {"this_property": ["Our DFT code, r²SCAN single point with Bader charges (6 atoms, 864 k-points): 25 s on 4 vCPUs (Intel Xeon)."]}}